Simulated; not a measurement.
{"material": "amorphous As₈S₈₃Se₉", "family": "infrared chalcogenide glasses", "design": {"base": "S", "second": "As", "second_percent": 8, "third": "Se", "third_percent": 9, "fourth": null, "fourth_percent": 0}, "nominal_atomic_percent": {"As": 8.0, "S": 83.0, "Se": 9.0}, "method": "One cell of this glass, which learned potentials quenched from the melt and DFT then relaxed. One cell's values scatter about the glass's. The melts were cooled under a load, which was chosen to bring six trial glasses near their measured densities. So fast a quench leaves more disorder than a real glass has, and the composition may really crystallise or unmix. VASP then calculated the cells in r²SCAN+rVV10 at one k-point, without spin. A cell counts as relaxed if no force is over 0.15 eV/Å. A learned potential proposes how the ions follow a strain or a field, and directions in which it slides are pinned. That can leave one cell's modulus a fifth too high. The moduli are Voigt's averages, an upper bound. Neighbours are counted within 0.4 Å of the sum of their covalent radii but not across four-membered rings, and their means are over the atoms. The mean bond length averages each kind of bond's median. The formation energy is from the elements' crystals and molecules, whose runs had their own cutoff and k-meshes, with no correction. The electrons' responses are plain r²SCAN's. The spectrum is of independent electrons on a finer mesh, with the empty bands raised by HSE06's shift. Tauc's line is fitted where α is 100,000 to 400,000 per cm. The index is at 1550 nm, from that spectrum alone. The index leaves out the defects' absorption, below the Tauc gap or under 0.25 eV in r²SCAN. A nearly gapless cell's index can be a fifth from the others'.", "check_against_measurements": {"summary": "Against measurements on chalcogenide films and glasses, this method's mean error, and its root-mean-square error in a change, were: density 3% low and 4% (32 cases, and 1 with no value); Young's modulus 14% low and 20% (32 cases); index 7% high and 11% (18 cases); dielectric constant κ 4% high and 24% (8 cases, and 2 with no value); Tauc gap 22% low and 29% (27 cases). Over amorphous materials of all sorts, they were 1% high and 2% for 50 bond lengths, and 1% high and 13% for 53 coordination numbers. Between like materials the Tauc gap did no better than predicting no change. There were too few cases to judge dielectric constant κ. No formation energy or thermal conductivity was compared.", "properties": {"density": {"bar": "met", "least_change_taken_as_resolved": "10%"}, "Young's modulus": {"bar": "missed, with an error in a change of 20%, against a bar of 13% and 44% for predicting no change", "least_change_taken_as_resolved": "22%"}, "refractive index": {"bar": "missed, with an error in a change of 11%, against a bar of 3.5% and 22% for predicting no change", "least_change_taken_as_resolved": "13%"}, "mean bond length": {"bar": "missed, with an error in a change of 2.7% among films, against a bar of 2% and 22% for predicting no change", "least_change_taken_as_resolved": "4%"}, "mean coordination number": {"bar": "missed, with an error in a change of 13% (15% among films), against a bar of 10% and 69% for predicting no change", "least_change_taken_as_resolved": "17%"}}, "failed": {"Tauc gap, between like materials": "an error in a change of 29%, against a bar of 9% and 24% for predicting no change"}}, "atoms_in_the_cell": {"As": 8, "S": 83, "Se": 9}, "density_g_per_cm3": 2.375, "youngs_modulus_gpa": 8.442, "mean_coordination": 2.08, "mean_bond_length_angstrom": 2.132, "formation_energy_ev_per_atom": 0.057, "bulk_modulus_gpa": 8.693, "shear_modulus_gpa": 3.154, "failures": [], "structure_from_the_learned_potential": {"cubic_cell_side_angstrom": 13.966, "positions_angstrom": {"As": [[3.254, 5.933, 1.638], [8.414, 12.635, 12.282], [12.76, 0.807, 3.032], [5.856, 0.486, 1.314], [3.502, 12.498, 9.924], [12.266, 2.615, 11.579], [12.992, 13.424, 0.262], [9.192, 6.306, 11.04]], "S": [[10.078, 1.712, 6.059], [7.15, 8.043, 13.27], [1.86, 2.377, 12.017], [2.787, 8.351, 5.828], [3.493, 12.218, 3.38], [4.802, 5.252, 6.014], [9.984, 4.482, 4.339], [7.681, 9.057, 3.833], [11.323, 3.199, 5.253], [10.132, 11.918, 9.344], [5.792, 0.818, 8.624], [3.573, 6.542, 9.32], [9.321, 3.54, 2.698], [2.12, 4.082, 10.887], [5.09, 11.689, 13.594], [1.366, 7.104, 2.205], [11.883, 12.86, 5.693], [6.587, 11.227, 12.279], [0.185, 5.545, 1.678], [7.93, 7.785, 9.848], [8.987, 1.287, 9.243], [6.154, 5.835, 3.036], [5.366, 11.398, 3.009], [1.207, 12.713, 13.788], [5.704, 2.061, 5.131], [12.217, 8.681, 2.17], [1.867, 10.178, 5.532], [10.76, 7.814, 11.687], [6.154, 2.706, 1.754], [9.557, 4.31, 8.213], [11.582, 4.479, 8.782], [10.309, 9.089, 1.62], [5.144, 10.375, 1.267], [4.235, 0.784, 9.873], [8.099, 0.315, 1.75], [13.707, 1.446, 1.057], [1.253, 10.8, 0.447], [5.268, 3.575, 0.122], [13.211, 0.558, 11.39], [9.586, 10.679, 6.164], [2.017, 12.646, 8.216], [13.128, 7.942, 8.712], [11.535, 6.961, 6.071], [4.629, 11.906, 6.714], [12.719, 13.897, 7.105], [4.556, 8.597, 6.768], [8.476, 12.267, 1.694], [1.113, 1.026, 10.659], [11.241, 7.889, 7.936], [0.383, 5.028, 10.469], [13.109, 7.882, 5.2], [3.208, 3.139, 3.256], [5.199, 11.646, 8.721], [12.571, 9.503, 4.036], [4.851, 7.333, 2.415], [2.143, 10.681, 3.568], [6.854, 6.416, 8.712], [9.661, 3.616, 13.525], [3.81, 1.616, 4.491], [3.276, 6.294, 13.347], [5.41, 5.535, 9.787], [3.33, 13.456, 6.855], [0.223, 9.654, 13.037], [0.651, 0.416, 4.422], [6.267, 2.594, 12.594], [5.573, 0.703, 13.016], [9.386, 10.991, 10.985], [9.691, 11.961, 0.08], [5.51, 8.229, 12.008], [10.707, 4.17, 1.181], [3.778, 8.261, 13.073], [8.714, 3.349, 9.76], [1.24, 9.946, 11.297], [6.418, 6.063, 5.033], [12.623, 12.629, 2.359], [12.039, 2.573, 9.28], [7.365, 0.444, 10.025], [13.876, 9.783, 8.232], [7.879, 6.172, 12.948], [10.105, 0.099, 4.921], [0.113, 1.349, 6.102], [11.918, 6.465, 12.782], [1.981, 4.377, 4.385]], "Se": [[8.656, 11.998, 7.652], [10.34, 1.65, 12.738], [13.928, 4.274, 3.559], [13.698, 11.035, 10.056], [8.256, 8.901, 5.95], [4.079, 8.617, 8.973], [0.033, 6.557, 12.16], [8.872, 7.676, 2.566], [5.489, 3.374, 6.925]]}}, "structure_relaxed_by_dft": {"cubic_cell_side_angstrom": 14.054, "positions_angstrom": {"As": [[3.238, 5.882, 1.738], [8.324, 12.708, 12.326], [13.03, 0.693, 3.033], [5.84, 0.639, 1.113], [3.538, 12.583, 9.858], [12.334, 2.615, 11.634], [13.076, 13.542, 0.138], [9.279, 6.437, 11.199]], "S": [[9.994, 1.621, 6.009], [7.178, 8.025, 13.42], [1.971, 2.546, 12.068], [2.915, 8.368, 5.952], [3.378, 12.181, 3.325], [4.783, 5.383, 6.026], [9.934, 4.491, 4.366], [7.749, 9.326, 4.046], [11.215, 3.159, 5.319], [10.248, 12.225, 9.471], [5.776, 0.842, 8.516], [3.666, 6.789, 9.467], [9.213, 3.627, 2.716], [2.08, 4.302, 10.996], [5.03, 11.651, 13.592], [1.322, 6.922, 2.475], [11.921, 13.007, 5.474], [6.559, 11.219, 12.316], [0.193, 5.35, 1.907], [7.95, 7.885, 10.049], [8.951, 1.395, 9.389], [6.207, 5.924, 3.089], [5.33, 11.576, 2.944], [1.185, 12.81, 13.574], [5.952, 2.267, 5.104], [12.288, 8.625, 2.301], [1.907, 10.121, 5.568], [10.745, 7.98, 12.004], [6.151, 2.886, 1.446], [9.577, 4.298, 8.309], [11.561, 4.48, 8.92], [10.443, 9.298, 1.838], [5.251, 10.458, 1.25], [4.187, 0.799, 9.716], [8.102, 0.495, 1.539], [13.773, 1.459, 1.008], [1.488, 11.063, 0.44], [5.175, 3.665, 13.882], [13.444, 0.624, 11.487], [9.824, 10.745, 6.382], [1.942, 12.622, 8.213], [13.086, 7.777, 8.928], [11.573, 6.922, 6.173], [4.54, 12.124, 6.588], [12.786, 14.0, 6.904], [4.693, 8.76, 6.835], [8.422, 12.52, 1.658], [1.204, 1.202, 10.709], [11.285, 7.911, 8.007], [0.31, 5.206, 10.696], [13.209, 7.707, 5.287], [3.317, 2.909, 3.275], [5.203, 11.808, 8.591], [12.801, 9.381, 4.162], [4.905, 7.31, 2.295], [2.152, 10.563, 3.581], [6.96, 6.526, 8.813], [9.734, 3.583, 13.559], [4.172, 1.479, 4.458], [3.078, 6.386, 13.561], [5.464, 5.612, 9.763], [3.118, 13.539, 6.815], [0.623, 9.564, 13.319], [0.835, 0.28, 4.368], [6.134, 2.636, 12.403], [5.469, 0.752, 12.927], [9.444, 11.175, 11.024], [9.586, 12.035, 0.048], [5.499, 8.141, 12.197], [10.64, 4.16, 1.19], [3.81, 8.28, 13.313], [8.651, 3.452, 9.888], [1.542, 9.76, 11.524], [6.342, 6.303, 5.093], [12.835, 12.648, 2.212], [12.081, 2.561, 9.353], [7.293, 0.489, 9.98], [0.066, 9.51, 8.514], [7.922, 6.169, 13.073], [10.12, 0.116, 4.722], [0.207, 1.293, 5.978], [11.848, 6.567, 13.061], [2.084, 4.07, 4.492]], "Se": [[8.921, 12.27, 7.691], [10.455, 1.599, 12.792], [0.046, 3.968, 3.745], [14.031, 10.809, 10.285], [8.364, 9.091, 6.16], [4.31, 8.809, 9.056], [13.944, 6.595, 12.501], [8.874, 7.975, 2.727], [5.544, 3.498, 6.907]]}}, "run_times": ["melt and quench on a learned NEP in LAMMPS, and an anneal on PET-MAD-S 1.6, 6 runs (100 atoms): 1,012 to 1,778 s each on 4 vCPUs (AMD EPYC).", "r²SCAN+rVV10 relaxation in VASP, 6 runs (100 atoms): 504 to 4,524 s each on 16 vCPUs (AMD EPYC, Intel Xeon).", "r²SCAN response to a field in VASP, 3 runs (100 atoms): 1,253 to 1,724 s each on 16 vCPUs (AMD EPYC).", "r²SCAN+rVV10 force constants in VASP, 3 runs (100 atoms): 496 to 1,156 s each on 16 vCPUs (AMD EPYC).", "r²SCAN+rVV10 elastic constants in VASP, 6 runs (100 atoms): 798 to 9,260 s each on 16 vCPUs (AMD EPYC).", "HSE06 levels in VASP, 4 runs (100 atoms): 190 to 2,577 s each on 16 vCPUs (AMD EPYC, Intel Xeon).", "r²SCAN optical spectrum in VASP, 4 runs (100 atoms): 605 to 3,340 s each on 16 vCPUs (AMD EPYC, Intel Xeon).", "r²SCAN response to a field in VASP, with no result: 250 s on 16 vCPUs (AMD EPYC)."]}